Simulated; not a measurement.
{"material": "amorphous Si₀.₉La₀.₁O₁.₆₇N₀.₁₉ on 4H-SiC", "family": "amorphous insulators on GaN and silicon carbide", "design": {"channel": "4H-SiC", "host": "Si", "guest": "La", "share": 0.1, "nitrogen": 0.1}, "what": "one cell of amorphous Si₀.₉La₀.₁O₁.₆₇N₀.₁₉", "formula": "La4N8O66Si36", "method": "Quenched from the melt with the learned potential PET-MAD, which also gave the vibrations, and relaxed with its cell in r²SCAN (our DFT code). The gap with vibrations is from one snapshot, so its difference from the gap at rest is noisy. A gap is at Γ. It passes over one filled level for every 20 anions, and up to as many empty ones that are spread over fewer than ten atoms. The optical permittivity is from r²SCAN in VASP.", "check_against_measurements": {"summary": "Barriers for holes were compared with 18 photoemission values from three groups, mostly of simple oxides on GaN. A change of insulator within one group's values was 0.63 eV off, against 1.03 eV for predicting no change, but among the metal oxides alone it was hardly better than predicting no change. Barriers for electrons failed the same check (1.6 eV off, no better than no change), and oxynitrides, the interface's own dipole and the other properties are unchecked.", "properties": {"barrier for holes": {"bar": "missed, with an error in a change of 0.63 eV, where 0.5 was allowed and predicting no change gives 1.03", "least_change_taken_as_resolved": "0.65 eV"}}, "failed": {"barrier for electrons": "an error in a change of 1.63 eV, against a bar of 0.50 and 1.60 for predicting no change"}}, "known_limit": "Against 12 measured cases on GaN and SiC, ten of this method's conduction edges were within about 0.8 eV, as often high as low. MgO's was about 3 eV too low, and that of an oxide of Al and Ti 1.5 eV too high. So a change in the barrier for electrons between insulators was no better than predicting none.", "caveats": ["By our own rule, a cell is partly crystallised if its cations' strongest Bragg peak is over half a perfect crystal's. Glassy ones have 0.15 to 0.4 of it, and some lie between.", "The hybrid's gaps of these glasses can miss those of real films by about 2 eV either way. Silica's is 9.9 eV against a measured 8.9 (Afanas'ev and Stesmans, 2000), and MgO's barriers on GaN are 2.3 eV for holes and 0.1 for electrons, against a measured 1.2 and 2.8 (Supardan and colleagues, 2019)."], "quench_ps": 13.8, "partly_crystallised": false, "density_g_cm3": 2.731, "optical_permittivity_zz": 2.415, "gap_ev": {"r2scan": 3.757, "hse06": 4.943, "dielectric_dependent_pbe0": 7.143, "dielectric_dependent_pbe0_with_vibrations": 7.59}, "cations": {"La": {"anions_around": 6.0, "median_bond_angstrom": 2.623}, "Si": {"anions_around": 4.0, "median_bond_angstrom": 1.632}}, "largest_force_left_ev_angstrom": 0.059, "structure_from_learned_potential": {"lattice_angstrom": [[11.835, 0.0, 0.0], [0.0, 11.835, 0.0], [0.0, 0.0, 11.835]], "sites_fractional": [["O", 0.8824, 0.2377, 0.6649], ["La", 0.1907, 0.5396, 0.5417], ["N", 0.3713, 0.0848, 0.3932], ["O", 0.4945, 0.2984, 0.0382], ["Si", 0.5213, 0.324, 0.1691], ["O", 0.5563, 0.8501, 0.088], ["Si", 0.7392, 0.8482, 0.4538], ["O", 0.6574, 0.3209, 0.1637], ["Si", 0.8359, 0.497, 0.2655], ["O", 0.1014, 0.5568, 0.923], ["O", 0.0588, 0.2289, 0.2064], ["Si", 0.254, 0.6902, 0.1395], ["O", 0.3786, 0.2146, 0.6806], ["Si", 0.7667, 0.0114, 0.8936], ["O", 0.6001, 0.1619, 0.4054], ["O", 0.606, 0.7306, 0.7317], ["Si", 0.202, 0.9099, 0.049], ["Si", 0.375, 0.3459, 0.714], ["N", 0.6634, 0.2918, 0.7361], ["Si", 0.8522, 0.6892, 0.1243], ["O", 0.0878, 0.6533, 0.6602], ["O", 0.865, 0.2942, 0.0877], ["O", 0.3631, 0.8358, 0.7338], ["O", 0.781, 0.4884, 0.141], ["O", 0.091, 0.5738, 0.3831], ["Si", 0.64, 0.8103, 0.8338], ["O", 0.2482, 0.83, 0.1502], ["O", 0.7934, 0.1172, 0.8128], ["Si", 0.0032, 0.8723, 0.4013], ["N", 0.7475, 0.8986, 0.8074], ["O", 0.4455, 0.3604, 0.8273], ["Si", 0.4694, 0.4378, 0.4906], ["O", 0.0515, 0.7833, 0.3064], ["N", 0.8439, 0.449, 0.7732], ["O", 0.5202, 0.0364, 0.5656], ["O", 0.9106, 0.6245, 0.2441], ["O", 0.4486, 0.3094, 0.4442], ["Si", 0.5295, 0.617, 0.7367], ["Si", 0.3752, 0.775, 0.6108], ["O", 0.9231, 0.6157, 0.0319], ["O", 0.6158, 0.5152, 0.7647], ["Si", 0.2595, 0.8989, 0.7981], ["Si", 0.6398, 0.5963, 0.4088], ["O", 0.9224, 0.3938, 0.2814], ["La", 0.1769, 0.0957, 0.2745], ["Si", 0.7511, 0.1936, 0.6974], ["Si", 0.929, 0.351, 0.7264], ["O", 0.9798, 0.8158, 0.8998], ["O", 0.3738, 0.5103, 0.4081], ["O", 0.5176, 0.6248, 0.0542], ["O", 0.8857, 1.0, 0.9673], ["Si", 0.4, 0.3393, 0.9536], ["O", 0.2974, 0.0255, 0.5982], ["O", 0.2449, 0.8614, 0.9306], ["Si", 0.4689, 0.1905, 0.3752], ["Si", 0.7043, 0.4095, 0.8], ["O", 0.7174, 0.6947, 0.1461], ["O", 0.3066, 0.6679, 0.0167], ["O", 0.8751, 0.7453, 0.6866], ["Si", 0.5481, 0.9527, 0.9936], ["Si", 0.4009, 0.0019, 0.5068], ["O", 0.4621, 0.4405, 0.2123], ["Si", 0.2872, 0.1159, 0.6969], ["Si", 0.0535, 0.6511, 0.2801], ["N", 0.1209, 0.6342, 0.1521], ["O", 0.0474, 0.3892, 0.6455], ["O", 0.7054, 0.3984, 0.947], ["O", 0.6761, 0.73, 0.9408], ["O", 0.0528, 0.8297, 0.5202], ["O", 0.0549, 0.993, 0.3638], ["O", 0.3353, 0.6354, 0.2343], ["O", 0.0401, 0.4281, 0.0993], ["Si", 0.6356, 0.0654, 0.496], ["Si", 0.3286, 0.0937, 0.9565], ["N", 0.2873, 0.045, 0.824], ["O", 0.8886, 0.8195, 0.112], ["O", 0.4493, 0.046, 0.0004], ["O", 0.1621, 0.1814, 0.6879], ["O", 0.7287, 0.8699, 0.5871], ["Si", 0.8228, 0.8677, 0.6845], ["O", 0.532, 0.8847, 0.8761], ["Si", 0.4092, 0.5908, 0.9734], ["La", 0.9502, 0.6309, 0.8118], ["O", 0.4639, 0.2235, 0.2406], ["Si", 0.4308, 0.5523, 0.2866], ["N", 0.5846, 0.5104, 0.5031], ["Si", 0.9752, 0.3277, 0.1673], ["O", 0.4397, 0.6147, 0.8435], ["O", 0.2423, 0.3803, 0.7453], ["O", 0.2476, 0.0425, 0.0604], ["O", 0.027, 0.2909, 0.8198], ["Si", 0.0547, 0.5535, 0.0464], ["O", 0.3601, 0.4634, 0.9937], ["O", 0.4406, 0.655, 0.6315], ["Si", 0.7497, 0.3708, 0.0725], ["O", 0.3123, 0.2306, 0.9518], ["O", 0.7532, 0.5273, 0.3633], ["O", 0.7226, 0.1114, 0.5903], ["N", 0.1405, 0.8842, 0.725], ["Si", 0.9534, 0.8845, 0.0094], ["O", 0.9129, 0.9683, 0.6646], ["O", 0.0692, 0.9349, 0.0668], ["La", 0.0156, 0.0436, 0.7843], ["O", 0.3956, 0.4321, 0.6118], ["O", 0.4116, 0.8615, 0.5104], ["Si", 0.1277, 0.3102, 0.7288], ["O", 0.2477, 0.7375, 0.5685], ["O", 0.6727, 0.9613, 0.4116], ["O", 0.6862, 0.7253, 0.4286], ["Si", 0.1225, 0.7839, 0.6267], ["O", 0.6667, 0.0216, 0.9867], ["O", 0.5473, 0.6196, 0.305], ["Si", 0.6122, 0.7243, 0.0624], ["O", 0.8671, 0.8575, 0.403]]}, "structure_after_r2scan": {"lattice_angstrom": [[11.894, 0.264, -0.138], [0.264, 11.689, 0.041], [-0.138, 0.041, 11.97]], "sites_fractional": [["O", 0.8815, 0.2342, 0.6686], ["La", 0.1968, 0.5431, 0.5416], ["N", 0.3725, 0.0833, 0.3898], ["O", 0.4932, 0.2967, 0.0385], ["Si", 0.5236, 0.3231, 0.1679], ["O", 0.5589, 0.8585, 0.0849], ["Si", 0.7368, 0.8416, 0.4576], ["O", 0.6595, 0.3183, 0.1615], ["Si", 0.8372, 0.4957, 0.2648], ["O", 0.1077, 0.5436, 0.9327], ["O", 0.0623, 0.2183, 0.2102], ["Si", 0.2503, 0.693, 0.1403], ["O", 0.3802, 0.2142, 0.682], ["Si", 0.7652, 0.0105, 0.89], ["O", 0.5966, 0.1618, 0.4079], ["O", 0.6002, 0.7351, 0.7336], ["Si", 0.2031, 0.9152, 0.0416], ["Si", 0.3752, 0.3478, 0.7108], ["N", 0.662, 0.2965, 0.7347], ["Si", 0.856, 0.6886, 0.1217], ["O", 0.1002, 0.6549, 0.6691], ["O", 0.8696, 0.291, 0.0905], ["O", 0.3637, 0.8383, 0.7322], ["O", 0.7795, 0.4871, 0.1419], ["O", 0.0954, 0.5651, 0.3813], ["Si", 0.637, 0.814, 0.8339], ["O", 0.2434, 0.8358, 0.1487], ["O", 0.792, 0.116, 0.8098], ["Si", 0.9967, 0.8664, 0.4059], ["N", 0.7446, 0.8964, 0.8068], ["O", 0.4408, 0.3645, 0.8261], ["Si", 0.47, 0.4341, 0.4883], ["O", 0.049, 0.779, 0.3113], ["N", 0.8409, 0.4479, 0.7791], ["O", 0.5215, 0.0348, 0.5661], ["O", 0.913, 0.6209, 0.2425], ["O", 0.438, 0.3076, 0.4419], ["Si", 0.5261, 0.6225, 0.7446], ["Si", 0.3746, 0.7768, 0.611], ["O", 0.9243, 0.6087, 0.0328], ["O", 0.6122, 0.5173, 0.7722], ["Si", 0.2607, 0.9033, 0.7966], ["Si", 0.6406, 0.5903, 0.41], ["O", 0.925, 0.3889, 0.2829], ["La", 0.1736, 0.0762, 0.2807], ["Si", 0.7487, 0.1948, 0.6958], ["Si", 0.9256, 0.3501, 0.7273], ["O", 0.9848, 0.8024, 0.9025], ["O", 0.3759, 0.5155, 0.4074], ["O", 0.5184, 0.6327, 0.0565], ["O", 0.8851, 0.9958, 0.9608], ["Si", 0.3997, 0.3437, 0.9519], ["O", 0.3008, 0.0294, 0.5943], ["O", 0.2497, 0.8642, 0.9274], ["Si", 0.4657, 0.1899, 0.3719], ["Si", 0.7044, 0.4091, 0.8045], ["O", 0.7223, 0.6996, 0.1435], ["O", 0.3029, 0.6728, 0.0199], ["O", 0.8741, 0.7364, 0.6906], ["Si", 0.5493, 0.9617, 0.9906], ["Si", 0.4036, 0.0021, 0.5058], ["O", 0.4651, 0.4429, 0.2126], ["Si", 0.2884, 0.1185, 0.6932], ["Si", 0.055, 0.6464, 0.2803], ["N", 0.121, 0.6336, 0.1537], ["O", 0.0359, 0.3937, 0.6454], ["O", 0.7056, 0.3947, 0.9492], ["O", 0.6727, 0.7303, 0.9404], ["O", 0.046, 0.8221, 0.5251], ["O", 0.0456, 0.988, 0.3721], ["O", 0.3359, 0.6415, 0.2354], ["O", 0.0448, 0.4222, 0.1091], ["Si", 0.6344, 0.0636, 0.4982], ["Si", 0.3252, 0.1008, 0.9523], ["N", 0.2872, 0.0498, 0.8208], ["O", 0.8955, 0.8179, 0.1084], ["O", 0.4479, 0.0562, 1.0], ["O", 0.1632, 0.187, 0.6763], ["O", 0.728, 0.8674, 0.5887], ["Si", 0.821, 0.8622, 0.6881], ["O", 0.5307, 0.8952, 0.874], ["Si", 0.4099, 0.599, 0.9766], ["La", 0.961, 0.6219, 0.8133], ["O", 0.4684, 0.2235, 0.2391], ["Si", 0.433, 0.5548, 0.2882], ["N", 0.5882, 0.4971, 0.4962], ["Si", 0.9783, 0.3224, 0.1716], ["O", 0.4379, 0.6264, 0.8487], ["O", 0.2392, 0.3861, 0.7302], ["O", 0.2448, 0.048, 0.0508], ["O", 0.033, 0.2892, 0.8159], ["Si", 0.058, 0.5467, 0.0523], ["O", 0.365, 0.4706, 0.9931], ["O", 0.4404, 0.6528, 0.6346], ["Si", 0.7509, 0.3683, 0.0748], ["O", 0.309, 0.2403, 0.9464], ["O", 0.7563, 0.5265, 0.3615], ["O", 0.7211, 0.1117, 0.5907], ["N", 0.1411, 0.8923, 0.7233], ["Si", 0.9571, 0.8798, 0.0049], ["O", 0.9088, 0.9614, 0.6702], ["O", 0.0698, 0.9385, 0.0554], ["La", 0.0091, 0.054, 0.7771], ["O", 0.3979, 0.4317, 0.6084], ["O", 0.4132, 0.8599, 0.511], ["Si", 0.1264, 0.3149, 0.7226], ["O", 0.2477, 0.744, 0.5683], ["O", 0.669, 0.958, 0.4138], ["O", 0.6843, 0.719, 0.4366], ["Si", 0.1244, 0.7868, 0.6312], ["O", 0.6666, 0.0269, 0.9808], ["O", 0.5469, 0.622, 0.3075], ["Si", 0.6133, 0.7287, 0.0614], ["O", 0.8624, 0.8486, 0.4061]]}, "run_times": ["r²SCAN and HSE06 on the channel's crystal in our DFT code (8 atoms): 8 s on 16 vCPUs (Intel Xeon).", "melt, quench and vibrations of the glass with PET-MAD, 6 runs (114 atoms): 1,972 to 2,677 s each on 4 vCPUs (AMD EPYC).", "r²SCAN relaxation of the glass in our DFT code, 6 runs (114 atoms): 191 to 504 s each on 16 vCPUs (Intel Xeon).", "levels of the glass in our DFT code, once with HSE06 and twice with dielectric-dependent PBE0, 6 runs (114 atoms): 348 to 663 s each on 16 vCPUs (Intel Xeon).", "melt and quench of the insulator on the channel with PET-MAD, 10 runs (288 atoms): 1,220 to 2,070 s each on 16 vCPUs (AMD EPYC).", "r²SCAN relaxation of the stack in our DFT code, 10 runs (384 atoms): 210 to 698 s each on 16 vCPUs (Intel Xeon)."]}